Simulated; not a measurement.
{"formula": "YAuGe", "space_group": "P6_3mc", "property": "the elastic constants, and the bulk, shear and Young's moduli, in a hybrid", "method": {"name": "small strains in a hybrid, starting from the crystal as relaxed in r²SCAN0", "program": "dft", "run_in": "r²SCAN0", "as_run": ["The DFT code strained the relaxed crystal in r²SCAN0. Its stresses are corrected for a coarse k-mesh by runs of r²SCAN. r²SCAN has next to no gap there, so a second coarse mesh checks that correction. With unscreened exchange a metal's shear constants may be further off."], "by_quantity": ["bulk modulus: r²SCAN0, Hill's mean"], "in_general": "The crystal is strained slightly along each independent direction, in the hybrid that relaxed it and its own magnetic order. Each cell's atoms are relaxed on a coarse k-mesh, and r²SCAN's change of stress on a fine one corrects for that, except in a magnetic or correlated insulator, or where a strain nearly closes r²SCAN's gap. The moduli are Hill's means at 0 K. The DFT code relaxes the crystal and each strained cell's atoms, and gives the stresses. Our own scripts combine them and fit the constants.", "caveats": ["Those differ slightly, which adds to the error of any difference between the runs, and can by itself fail a check."]}, "notes": ["The DFT code strained the relaxed crystal in r²SCAN0. Its stresses are corrected for a coarse k-mesh by runs of r²SCAN. r²SCAN has next to no gap there, so a second coarse mesh checks that correction. With unscreened exchange a metal's shear constants may be further off."], "structure": {"cell": {"a": 4.415, "c": 7.336}, "sites": [["Y", "2a", 0, 0, 0], ["Au", "2b", "1/3", "2/3", 0.2163], ["Ge", "2b", "1/3", "2/3", 0.795]], "relaxed_in": "r²SCAN0", "starting_structure": "a measured one from the Crystallography Open Database"}, "values": {"bulk_modulus_in_GPa": 107, "shear_modulus_in_GPa": 60, "Young's_modulus_in_GPa": 152}, "notes_on_the_results": {"notes": ["Elastic constants in GPa (atoms relaxed under strains of about 2%, x along a and y in the plane of a and b): C₁₁ = 210, C₁₂ = 96.8, C₁₃ = 63.2, C₃₃ = 135, C₄₄ = 68.5.", "A polycrystal, by Hill's mean: bulk modulus 107 GPa, shear modulus 60.1 GPa, Young's modulus 152 GPa, Poisson's ratio 0.26.", "With 196 k-points on the coarse mesh in place of 144, the bulk and shear moduli are 107 and 60.1 GPa, and single strains' stiffnesses move by up to 1%.", "Held at r²SCAN0's lattice and not its own, and with its atoms relaxed, r²SCAN gives a bulk modulus of 107 GPa and a shear modulus of 52.6 GPa."], "on_the_method": {"caveats": ["With 196 k-points on the coarse mesh in place of 144, the bulk and shear moduli are 107 and 60.1 GPa, and single strains' stiffnesses move by up to 1%."]}}, "run_times": {"this_calculation": ["r²SCAN relaxation in a fixed cell for the elastic constants, 5 runs (6 atoms, 2,025 k-points): from 16 s (3 steps) to 2.2 min (6 steps) on 16 vCPUs (AMD EPYC), summing to 5.4 min.", "r²SCAN0 relaxation in a fixed cell for the elastic constants, 4 runs (6 atoms, 144 k-points): from 81 s (2 steps) to 23 min (6 steps) on 16 vCPUs, summing to 30 min.", "r²SCAN single point for the elastic constants, 8 runs (6 atoms): from 4 s (144 k-points) to 23 s (196 k-points) on 4 vCPUs, summing to 89 s.", "r²SCAN single point for the elastic constants, 2 runs (6 atoms, 2,025 k-points): 16 to 53 s each on 4 vCPUs.", "r²SCAN single point for the elastic constants, 2 runs (6 atoms, 2,025 k-points): 23 to 70 s each on 16 vCPUs.", "r²SCAN0 single point for the elastic constants, 4 runs (6 atoms, 196 k-points): 26 s to 2.0 min each on 16 vCPUs, summing to 5.6 min.", "Together these used 12 vCPU-hours."]}}